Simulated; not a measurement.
{"formula": "La2CoCu", "space_group": "P2_1/m", "property": "magnetic ordering temperature, exchange couplings and magnons", "method": {"name": "r²SCAN linear response, with a classical Monte Carlo", "program": "The DFT code and UppASD 6.0.2"}, "notes": ["These values belong to the calculated collinear order, which may well not be the real one, and another order would have others.", "The spins are turned slightly, with all the electrons free to relax, and the energy is mapped on E = −Σ J e·e over pairs of unit vectors, so a positive J favours parallel spins.", "The model leaves out anisotropy, which can hold a collinear order against a small gain.", "The Curie–Weiss temperature is much rougher than an ordering temperature, and can have the wrong sign where couplings compete.", "A coupling's neighbours are the number of such pairs that an atom of its first site has, on average.", "An element's sites are numbered as they come in the structure.", "The remaining notes are on the crystal's structure and ground state.", "r²SCAN puts the magnetic metals Cr, Fe and Co too low in energy beside many of their compounds, so one that has been made can seem unstable, most of all where that element is among its competing phases.", "r²SCAN can give a metal moments that are too large, or that the real one lacks, and can choose the wrong order."], "caution": "Some of these results are doubtful; see the notes after them.", "structure": {"cell": {"a": 5.479, "b": 4.641, "c": 8.037, "beta": 111.83}, "sites": [["La", "2e", 0.1983, 0.25, 0.4248], ["La", "2e", 0.2259, 0.25, 0.9342], ["Co", "2e", 0.6319, 0.25, 0.2777], ["Cu", "2e", 0.6212, 0.25, 0.7749]], "relaxed_in": "r²SCAN", "starting_structure": "a calculated one from the Alexandria database"}, "values": {"neel_temperature_K": null, "mean_field_temperature_K": null, "curie_weiss_temperature_K": -35, "model_keeps_the_order": false, "magnon_bandwidth_meV": null, "mean_spins_by_hirshfeld_partitioning_μB": {"Co": 1.17}, "chief_couplings": [{"pair": "Co–Co", "distance_Å": 4.64, "neighbours": 2, "spins": "parallel", "J_meV": 9.5}, {"pair": "Co–Co", "distance_Å": 4.87, "neighbours": 2, "spins": "opposed", "J_meV": -7.9}, {"pair": "Co–Co", "distance_Å": 4.91, "neighbours": 2, "spins": "opposed", "J_meV": -2.9}, {"pair": "Co–Co", "distance_Å": 7.18, "neighbours": 4, "spins": "parallel", "J_meV": 0.6}, {"pair": "Co–Co", "distance_Å": 8.1, "neighbours": 2, "spins": "parallel", "J_meV": -0.8}, {"pair": "Co–Co", "distance_Å": 8.19, "neighbours": 2, "spins": "opposed", "J_meV": -2.3}, {"pair": "Co–Co", "distance_Å": 9.66, "neighbours": 2, "spins": "parallel", "J_meV": 1.4}]}, "ground_state": {"method": "r²SCAN", "program": "dft", "energy_above_hull_meV_per_atom": 104, "magnetic_order": "antiferromagnetic"}, "notes_on_the_results": {"notes": ["In this calculation it is a metal. The moment on La2 (0.30 μB) counts as induced, and not as a spin. Induced moments are by Hirshfeld's partitioning. The spins of Co are given the atoms' own moments, by Hirshfeld's partitioning, since the DFT code's figure for the moment that turns with each is much smaller, or of the other sign. The magnons depend on that choice, and are rough.", "All of one atom's couplings add up to: Co +48.2 meV. In such a sum each counts as positive where it favours this order. The model fades them out between 12 and 24 Å, and each sum is of the faded ones, though the chief couplings are given whole. In the model, parallel spins lie 29 meV per spin above this order, with the structure held.", "Cooled in UppASD, the model ends in a spiral or canted state, 1.9 meV per spin below this order. That gain is 7.4% of the cooled state's energy. In that state the Co–Co pairs at 8.04 Å that are opposed in this order have a mean cosine of +0.51, and the Co–Co pairs at 8.10 Å that are parallel in this order have a mean cosine of −0.22.", "In a classical Monte Carlo (UppASD) the cooled state orders at 134 K, against 201 K in mean field. Since that state isn't the collinear order that was calculated, neither of its temperatures is given as a value. Couplings from small turns may not hold so far from the calculated order, so they suggest only that turning some spins would lower it. Moments this small change their size as they turn, which the model leaves out, so the temperatures may be wrong by a factor of two or more.", "The response is on a k-mesh of 297 points, with a smearing of 0.1 eV.", "A metal's distant couplings converge slowly. In our test on 142 metals of up to 16 atoms, by the force theorem, a k-mesh 1.5 times as fine, with the couplings faded out by 36 Å, changed the mean-field temperature by a median 1%. It changed those stiffnesses and magnon speeds that we would give as values by a median 3%, and one in ten by over 14%, and it reversed the order's stability against small turns in 9 of the metals."]}, "run_times": {"this_property": ["r²SCAN single point (16 atoms, 40 k-points, spin-polarised, light settings): 24 s on 4 vCPUs (AMD EPYC).", "r²SCAN single point with exchange couplings (16 atoms, 297 k-points, spin-polarised): 11 min on 60 vCPUs (Intel Xeon).", "UppASD, classical Heisenberg Monte Carlo temperature scan with the model's ground state (4 spins and 1,204 couplings per cell, supercells of some thousands of spins): 7.5 min on 2 vCPUs (AMD EPYC).", "Together these used 11 vCPU-hours."]}}